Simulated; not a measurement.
{"formula": "Ti2Br3Cl3", "space_group": "Pm", "property": "refractive index and optical absorption", "method": {"name": "r²SCAN+U+rVV10 by independent particles, moved to HSE06's gap, without excitons, local fields, phonons or spin–orbit coupling", "program": "dft", "known_error": "We have no test on magnets, and in our tests on 54 other crystals with direct gaps over 1.2 eV, it missed the refractive index measured below the gap by 3% on average."}, "notes": ["In a magnet one shift for all transitions is crude, and those within an ion's own shell, which colour many such crystals, are missing. Local fields would lower the index and the absorption most for light polarised perpendicular to its chains.", "HSE06 can hold up moments and open a false gap in a compound that is really a metal, as many with one d electron or a mixed valence are.", "The onsets share the error of HSE06's gap. In our tests on 44 magnetic insulators of 3d metals, HSE06 missed the measured gap, mostly an edge of absorption, by 0.7 eV on average, and was usually too wide.", "The remaining notes are on the crystal's structure and ground state.", "In our tests on five chlorides and bromides, the gap in r²SCAN with a U was up to 1.5 eV too narrow.", "r²SCAN+U+rVV10 can choose the wrong magnetic order, or give one to a crystal that really has none.", "A U can give moments to a compound with one d electron that really has none, as it does the metal SrVO₃, and VO₂, whose ions really pair."], "values": {"refractive_index_at_long_wavelengths": 2.02, "electronic_permittivity": 4.08, "refractive_index_at_589_nm": 2.11, "refractive_index_at_589_nm_by_polarisation": {"at 16° from a": 1.99, "at 45° from c": 2.08, "along b": 2.26}, "birefringence_at_long_wavelengths": 0.216, "birefringence_at_589_nm": 0.269, "abbe_number": null, "onset_of_direct_absorption_at_1_per_μm_eV": 2.52, "onset_above_band_gap_eV": 0.05, "onset_of_direct_absorption_at_10_per_μm_eV": 3.84, "direct_absorption_at_589_nm_per_μm": 0, "efficiency_of_an_ideal_solar_cell_0.5_μm_thick_by_direct_absorption_percent": 6.7}, "structure": {"cell": {"a": 6.317, "b": 6.028, "c": 6.444, "beta": 118.72}, "sites": [["Ti", "2c", 0, 0.2516, 0], ["Br", "1a", 0.0134, 0, 0.6836], ["Br", "1a", 0.3256, 0, 0.3173], ["Br", "1b", 0.6725, 0.5, 0.6811], ["Cl", "1a", 0.7027, 0, 0.0064], ["Cl", "1b", 0.3009, 0.5, -0.0026], ["Cl", "1b", 0.9877, 0.5, 0.2925]], "relaxed_in": "r²SCAN+U+rVV10 (U = 1.4 eV on Ti)", "starting_structure": "a calculated one from the Open Quantum Materials Database"}, "ground_state": {"method": "r²SCAN+U+rVV10", "program": "dft", "energy_above_hull_meV_per_atom": 28, "magnetic_order": "antiferromagnetic"}, "notes_on_the_results": {"notes": ["Every transition is moved up by 0.88 eV, which makes the least direct gap 2.47 eV, as in HSE06. That is also its band gap.", "The transition across r²SCAN+U+rVV10's least direct gap is weak: its Kane energy 2|p|²/m is 0.02 eV, as a mean over polarisations. Several states lie at each end, and the Kane energy is summed over those at one end. The first transition at that point whose mean Kane energy is 1 eV or more lies 1.56 eV higher.", "The polarisations' onsets lie close together: their spread, from where one reaches 1 per μm to where all do, is 0.07 eV.", "Up to 9 eV, the mean ε₂, smoothed by 0.1 eV, has peaks of 4.5 at 4.2 eV and 4.3 at 6.3 eV.", "The mean index rises by 0.1025 from 656 to 486 nm, for an Abbe number of 10.9, which doesn't count, since the crystal absorbs at or near those wavelengths.", "Sunlight (AM1.5G) offers 6.6 mA/cm² above the band gap of 2.47 eV, of which a film 500 nm thick on a mirror, with no reflection at its front, absorbs 3.4. With only the radiative loss of a perfect absorber with that gap, a film's efficiency would be 6.7%."]}, "run_times": {"this_property": ["HSE06 single point with band energies (16 atoms, 18 k-points, bands at 6 k-points, spin-polarised): 26 s on 16 vCPUs (Intel Xeon).", "r²SCAN+U+rVV10 single point with independent-particle optics (16 atoms, 120 k-points, 60-point k-mesh for the optics, 164 bands, k·p interpolation between the k-points, spin-polarised): 3.1 min on 16 vCPUs (Intel Xeon).", "r²SCAN+U+rVV10 single point with independent-particle optics (16 atoms, 120 k-points, 1 k-point for the optics, 49 empty bands, spin-polarised): 90 s on 16 vCPUs (Intel Xeon).", "Together these used 81 vCPU-minutes."]}}